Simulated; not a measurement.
{"property": "capture of carriers at a defect's level", "host": "β-Ga₂O₃", "formula": "Ga2O3", "space_group": "C2/m", "defect": "Be on a site of Ga next to Be on a site of Ga", "symbol": "Be_Ga–Be_Ga", "level": "(0/-1)", "lies_on": "site 1 of Ga's 2 kinds (4 O at a mean 1.84 Å in the crystal) and site 1 of Ga's 2 kinds (4 O at a mean 1.84 Å in the crystal)", "method": "Every value is calculated by DFT, and not measured, in our plane-wave PAW DFT code. Each is under its method's name: the screened hybrid HSE06; DD-r²SCAN, which is r²SCAN with a share of 1/ε∞ = 0.265 of unscreened exact exchange; the middle-range hybrid HISS; or plain r²SCAN, whose gap is too narrow. The cell has 170 sites, on r²SCAN's lattice, with one mean-value k-point and smooth cutoffs centred on 510 eV (HSE06 and HISS) and 540 eV (DD-r²SCAN and r²SCAN). Each charge's start came from a search of many sites, shapes and spins in r²SCAN and HSE06, on an earlier build. HSE06 relaxed those starts. To find two states that a downhill path joins, one charge's structure is then given the other charge and relaxed. Each method relaxed both states at those spins, and followed each along the line through the minima, with closed shells kept unpolarised. Lower electronic states were searched for at both minima's structures, and not at the other points. The points take a looser SCF tolerance than the default, which moved a test's energy by under 0.2 meV. Where the carrier leaves its orbital on the defect, the difference of the two curves is extended as a straight line. Levels have Kumagai and Oba's correction (Phys. Rev. B 89, 195205), and count from that method's own band edges. The ions beyond the cell are added, as a second vibration that a point charge displaces, to the relaxation energies, Huang–Rhys factors, light, barriers and cross-sections. Cross-sections follow Alkauskas, Yan and Van de Walle (Phys. Rev. B 90, 075202), on each method's anharmonic curves. All take HSE06's electron–phonon coupling with the bands within 26 meV of the edge, uncorrected for the cell's charge, and a point charge's Sommerfeld factor at HSE06's harmonic mean mass. That analysis is by our own code. There is no spin–orbit coupling, dispersion term, vibrational entropy or narrowing of the gap by vibrations.", "lab_check": {"result": "This kind missed most of the marks that were set before it was compared with measurements. Only its levels passed. The figures are HSE06's, mostly for Si, Ge and GaN, and no gate oxide or silicon nitride was checked.", "levels": "Passed in HSE06 and DD-r²SCAN, and missed in the other two. 55 of 57 were found, and missed by 0.13 eV on average (10% of the gap), and by up to 0.67. DD-r²SCAN's missed by 0.13, HISS's by 0.18 and r²SCAN's by 0.28. Differences within a host missed by 0.14 eV, which is 90% of their mean size, though those over 0.2 eV had the right sign in 93% of pairs. The only three in oxides (Ga₂O₃ and ZnO) were all about 0.4 eV too shallow (34 to 71% of their depth). HSE06's gaps of GaN and AlN are 8% too narrow, and the other hybrids' 5 to 16% too wide. Oxides' gaps may be further off.", "relaxation_energies": "Missed. 20 were too large by 0.17 eV on average (53% of the measured mean), as an offset and not a factor, and the other hybrids' were larger still. In GaN about 0.07 eV of that comes from how the measured ones are defined. Changes within a host were good to 28%, and those over 0.1 eV had the right sign in 96% of pairs. Ten phonon energies were 37% too low, largely as they leave out the ions beyond the cell.", "light": "Missed. All 16 energies were too low, by 0.45 eV on average (17%; DD-r²SCAN's missed by 12% and HISS's by 11%) and by up to 1.3 in ZnO, though changes over 0.2 eV within a host all had the right sign. Ten widths in GaN were within 11% on average, but their order was unreliable.", "cross_sections": "Missed badly. 30 of 44 got a value. The 16 that release under three times their relaxation energy were off by a median factor of 10, and by up to 10⁵. The other 14 were off by a median factor of about 6,000, and by up to 10¹⁰ or more, nearly all too low, as were all 7 at attractive centres.", "barriers": "Missed. The cross-sections' own had a value for only 11, which missed by 0.02 eV on average, or as much as their size. Of the 16 classical barriers on the curves, 8 were under 0.1 eV, and the rest were 0.12 to 2.3 eV. So a high barrier or a small cross-section here doesn't show that the real capture is slow."}, "known_error": "A random sample, of 69 levels of 25 defects, was repeated in HSE06 in a cell about twice as large, at one k-point. In gaps over 2 eV the levels moved by 0.3% of the gap on average, the relaxation energies by 1.5% of their mean and the barriers by 5% of theirs. In narrower gaps those were 1.3%, 7% and 27%, the last mostly in a few cases. Cross-sections typically moved under twofold, but at worst by over 10⁵ (in Ge). By the later, fuller set of those repeats, about one in nine distances between the minima, and one in seven Huang–Rhys factors, moved by 10% or more. Searching 26 crossings in all coordinates changed their barriers by about 20% of their mean, and lowered 5 by over 0.1 eV. In a small cell, VASP's HSE06 repeated 172 sums of the two relaxation energies to 0.3% of their mean in the wider gaps, and to 0.5% in the narrower. In one more it ended in another electronic state, and was 55% higher. A barrier that rests on an extended curve is rough. Searching 61 defects again, with three times the random moves, found a lower state at 7 of their 183 stable charges (4%).", "definitions": "Q is the mass-weighted distance along the straight line from the higher charge's minimum (x = 0) to the lower's (x = 1). A charge's relaxation energy is its energy at the other's structure above its own minimum. Its phonon energy is from the cell's curvature along Q about that minimum, and its Huang–Rhys factor counts the phonons in its relaxation. A barrier on the curves is the least classical energy at which the two states meet, with the carrier at its band's edge. Tunnelling or a crossing off the line can make a real activation energy far lower, and a repulsive centre's field adds to it. Marcus's is (released − λ)²/4λ, for the mean relaxation energy λ, where the two are within twofold. A capture is inverted if it releases more than the final charge's relaxation energy. Light's energies are vertical ones, between the level and that band's edge. They're given where they lie in the gap and both charges keep the carrier on the defect, and don't show that it glows. A width is at half height, for a Gaussian. It takes one vibration along the line for all those in the cell, and so is narrower than they would give wherever soft and stiff ones both take part. A cross-section is for direct capture by many phonons alone, into one final structure, and is the coefficient over √(3kT/m), with the density-of-states mass. It leaves out capture through excited or hydrogen-like states, other vibrations, Auger capture and light, so a real one can be far larger. The carrier is taken to be in its band, though many oxides trap holes by themselves. A host's atom between the sites, with an empty site beside it, has sometimes just swung aside by about 1 Å, with its bonds whole. A small v is a vacancy.", "notes_with_values_in_HSE06_unless_they_name_another_method": ["In this host HSE06 traps a hole with no defect, about 0.24 eV from its band's edge. So a defect binds one only by as much as its level is deeper than that.", "Some of these results are doubtful; see the notes after them."], "band_gap_eV": {"HSE06": 4.21, "DD-r²SCAN": 5.54, "HISS": 5.39, "r²SCAN": 3.02}, "level_above_valence_band_eV": {"HSE06": 0.98, "DD-r²SCAN": 1.79, "HISS": 1.62, "r²SCAN": 0.29}, "distance_between_the_minima_u½Å": {"HSE06": 2.71, "DD-r²SCAN": 2.87, "HISS": 3.0, "r²SCAN": 1.89}, "longest_move_of_an_atom_Å": {"HSE06": 0.21, "DD-r²SCAN": 0.22, "HISS": 0.23, "r²SCAN": 0.19}, "part_of_each_relaxation_energy_from_ions_beyond_the_cell_eV": 0.3, "states": [{"charge": 0, "net_spin_μB": 0, "structure_in_HSE06": "One Be lies on a 4-fold site of Ga, with 4 O at 1.61 to 1.78 Å. One Be lies on a 4-fold site of Ga, with 4 O at 1.64 to 1.83 Å. Those two atoms are 3.11 Å apart.", "relaxation_is_a_rough_one_from_an_extended_curve_in": "HSE06 and r²SCAN", "relaxation_energy_eV": {"HSE06": 1.13, "DD-r²SCAN": 1.38, "HISS": 1.51, "r²SCAN": 0.77}, "phonon_energy_meV": {"HSE06": 34, "DD-r²SCAN": 35, "HISS": 35, "r²SCAN": 27}, "Huang_Rhys_factor": {"HSE06": 28.0, "DD-r²SCAN": 35.0, "HISS": 39.0, "r²SCAN": 21.0}}, {"charge": -1, "net_spin_μB": 1, "structure_in_HSE06": "One Be lies on a 4-fold site of Ga, with 4 O at 1.64 to 1.81 Å. One Be lies on a 4-fold site of Ga, with 4 O at 1.64 to 1.81 Å. Those two atoms are 3.13 Å apart.", "relaxation_energy_eV": {"HSE06": 1.39, "DD-r²SCAN": 1.59, "HISS": 1.68, "r²SCAN": 0.98}, "phonon_energy_meV": {"HSE06": 40, "DD-r²SCAN": 40, "HISS": 40, "r²SCAN": 41}, "Huang_Rhys_factor": {"HSE06": 31.0, "DD-r²SCAN": 36.0, "HISS": 39.0, "r²SCAN": 20.0}}], "electron_capture": {"reaction": "Be_Ga–Be_Ga(0) + e⁻ → Be_Ga–Be_Ga(-1)", "centre": "neutral", "energy_released_eV": {"HSE06": 3.23, "DD-r²SCAN": 3.75, "HISS": 3.77, "r²SCAN": 2.73}, "barrier_rests_on_an_extended_curve_in": "HSE06, DD-r²SCAN, HISS and r²SCAN", "barrier_on_the_curves_eV": {"HSE06": "0.5 to 0.8, by whether the extension is straight or follows the carrier's eigenvalue, whose 0.5 is usually the nearer", "r²SCAN": "0.5 to 0.7, by whether the extension is straight or follows the carrier's eigenvalue, whose 0.5 is usually the nearer"}, "Marcus's_barrier_eV": {"HSE06": 0.77, "DD-r²SCAN": 0.86, "HISS": 0.74, "r²SCAN": 0.98}, "emitted_light_eV": {"HSE06": 1.84, "DD-r²SCAN": 2.16, "HISS": 2.09, "r²SCAN": 1.75}, "its_width_at_0_K_eV": {"HSE06": 0.54, "DD-r²SCAN": 0.59, "HISS": 0.6, "r²SCAN": 0.55}, "absorbed_light_that_frees_the_carrier_eV": {"DD-r²SCAN": 5.13, "HISS": 5.28}, "direct_multiphonon_cross_section_at_300_K_cm²": {"DD-r²SCAN": "under 1e-24", "HISS": "under 1e-24"}, "in_HSE06": {"coupling_eV_per_u½Å": 0.0045, "coupling_taken_at": "Be_Ga–Be_Ga(0)", "Sommerfeld_factor_at_300_K": 1.0}}, "hole_capture": {"reaction": "Be_Ga–Be_Ga(-1) + h⁺ → Be_Ga–Be_Ga(0)", "centre": "attractive", "energy_released_eV": {"HSE06": 0.98, "DD-r²SCAN": 1.79, "HISS": 1.62, "r²SCAN": 0.29}, "barrier_rests_on_an_extended_curve_in": "HSE06, DD-r²SCAN, HISS and r²SCAN", "barrier_on_the_curves_eV": {"HSE06": 0.01, "DD-r²SCAN": 0.02, "HISS": 0.0, "r²SCAN": 0.08}, "Marcus's_barrier_eV": {"HSE06": 0.02, "DD-r²SCAN": 0.02, "HISS": 0.0, "r²SCAN": 0.1}, "emitted_light_eV": {"DD-r²SCAN": 0.41, "HISS": 0.11}, "absorbed_light_that_frees_the_carrier_eV": {"HSE06": 2.37, "DD-r²SCAN": 3.38, "HISS": 3.3, "r²SCAN": 1.27}, "doubts_on_the_cross_section": "A value over 1.1e-14 cm² passes what s-wave scattering allows at 300 K, so it only shows that the capture is very fast.", "direct_multiphonon_cross_section_at_300_K_cm²": {"HSE06": 2.8e-12, "DD-r²SCAN": 2.3e-12, "HISS": 3.4e-12, "r²SCAN": 1e-13}, "its_range_among_the_hybrids_in_decades": 0.2, "in_HSE06": {"coupling_eV_per_u½Å": 0.061, "coupling_taken_at": "Be_Ga–Be_Ga(0)", "Sommerfeld_factor_at_300_K": 28.0, "coefficient_at_300_K_cm³_per_s": 1.7e-05, "cross_section_cm²": {"150 K": 6.3e-12, "450 K": 1.7e-12}, "its_activation_energy_near_300_K_eV": -0.03}}, "agreement_between_methods": {"the_level_lies": {"in the gap's lower half": "HSE06, DD-r²SCAN, HISS and r²SCAN"}, "the_lower_barrier_on_the_curves_is": {"the hole's": "DD-r²SCAN and HISS"}, "the_electron's_capture_is": {"inverted": "HSE06, DD-r²SCAN, HISS and r²SCAN"}, "the_hole's_capture_is": {"not inverted": "HSE06 and r²SCAN", "inverted": "DD-r²SCAN and HISS"}, "range_of_λ_among_the_hybrids_as_percent_of_its_mean": 23}, "atoms_in_HSE06": {"orbital_that_takes_the_carrier": "By Löwdin's projections at x = 0.5 and one k-point, which can make like atoms differ, it has 73% on O7 (mostly p) and 8% on O1 (mostly p), and 2% on the half of the atoms that is furthest from the defect.", "bonds_and_near_distances_that_change_most_Å_from_0_to_-1": ["Ga2–O7 2.177 → 1.928", "Ga2–O9 2.010 → 2.215", "O7–Ga1 2.092 → 1.900", "Ga1–O8 2.031 → 2.203", "O7–Be1 1.776 → 1.638", "O2–Be1 1.614 → 1.706"], "columns": "atom | place at x = 0, in Å from the defect's middle | move to x = 1, in Å | moments at x = 0 and 1, in μB | Bader charges likewise", "nearest_atoms": ["Be1 | 0.01 -1.55 0.10 | -0.02 -0.03 -0.20 | 0.00 0.01 | 1.76 1.76", "Be2 | -0.01 1.55 -0.10 | 0.01 0.00 0.00 | -0.01 0.01 | 1.76 1.76", "O1 | 0.95 -2.86 0.17 | 0.01 -0.03 0.01 | 0.04 0.00 | -1.43 -1.44", "O2 | -1.23 -1.54 1.13 | 0.00 -0.01 -0.04 | 0.00 0.01 | -1.47 -1.45", "O3 | 0.95 2.85 0.18 | 0.01 0.00 0.00 | 0.00 0.00 | -1.44 -1.44", "O4 | -0.34 1.49 -1.71 | -0.01 0.01 0.01 | -0.02 0.02 | -1.45 -1.45", "O5 | -1.23 1.51 1.10 | 0.00 0.00 -0.01 | -0.01 0.01 | -1.44 -1.44", "O6 | 0.86 -0.02 0.22 | 0.01 0.01 -0.05 | -0.82 0.83 | -0.92 -0.91", "O7 | -0.33 -1.53 -1.64 | -0.03 -0.01 -0.06 | 0.83 0.02 | -0.84 -1.45", "Ga1 | -0.09 0.08 -2.96 | -0.04 -0.09 0.14 | 0.01 0.00 | 2.04 2.03", "Ga2 | -0.06 -3.12 -3.11 | -0.03 0.13 0.17 | 0.01 0.00 | 2.04 2.04", "O8 | 0.09 1.50 -4.40 | 0.00 0.02 0.01 | 0.00 0.00 | -1.35 -1.34", "O9 | 0.09 -4.58 -4.48 | -0.01 -0.01 0.02 | 0.00 0.00 | -1.35 -1.35"]}, "curves_in_HSE06": {"columns": "x | Q in u½Å | the cell's energy in eV above its own minimum, of Be_Ga–Be_Ga(0) | of Be_Ga–Be_Ga(-1). Brackets mark a point that the curve leaves out, as one charge's electrons are changing their state there or before it, and a dash one that wasn't obtained.", "points": ["-1.55 | -4.19 | 2.626 | (5.072)", "-1.15 | -3.13 | 1.414 | (3.642)", "-0.77 | -2.07 | 0.607 | (2.606)", "-0.38 | -1.02 | 0.146 | (1.812)", "0.00 | 0.00 | 0.000 | 1.094", "0.25 | 0.68 | 0.062 | 0.660", "0.50 | 1.35 | 0.239 | 0.311", "0.75 | 2.03 | 0.494 | 0.082", "1.00 | 2.71 | (0.688) | 0.000", "1.33 | 3.61 | (0.886) | 0.164", "1.63 | 4.40 | – | 0.625", "1.91 | 5.18 | – | 1.428", "2.20 | 5.95 | – | 2.633"]}, "host_crystal": {"primitive_cell_Å": ["0.0000 3.0398 0.0000", "-1.3888 0.0000 5.6410", "6.1283 -1.5199 0.0022"], "supercell_matrix": [[-2, -2, -1], [-4, 1, 0], [1, -1, -2]], "nearest_image_Å": 12.6, "means_over_directions_in_r²SCAN": {"optical_permittivity": 3.78, "static_permittivity": 11.0, "mean_longitudinal_optical_phonon_meV": 80}, "masses_of_one_band_and_valley_in_HSE06": {"electron": {"density_of_states": 0.27, "harmonic_mean": 0.27}, "hole": {"density_of_states": 3.7, "harmonic_mean": 3.6}}}, "notes_on_the_results": {"notes_with_values_in_HSE06_unless_they_name_another_method": ["This Be_Ga–Be_Ga(0) lies 0.20 eV above the lowest that was found at that charge, and so is metastable. The level between the two charges' lowest states is at 1.18 eV from the valence band's edge.", "Be_Ga–Be_Ga(0) has opposed moments, and may be a broken-symmetry stand-in for its true spin state.", "In HSE06, DD-r²SCAN, HISS and r²SCAN Be_Ga–Be_Ga(-1) changes its electronic state on the way to the conduction band, probably as its remaining hole hops to the carrier's atom. Its curve is extended from before that change.", "In DD-r²SCAN and HISS the carrier changes its orbital on the defect between the minima. The curves keep to one orbital, so barriers beyond that change are less sure.", "In r²SCAN the curves leave out one or more points at or between the minima, from where the energy or slope breaks from their trend, so barriers beyond that are less sure."]}, "run_times": ["HSE06 relaxation and search for lower electronic states in our DFT code, 4 runs (170 atoms): 21 to 101 s each on one H100.", "HSE06 in our DFT code: both charges' relaxations, the points of both curves, and the searches for lower electronic states (170 atoms): 347 s on one H100.", "HSE06 relaxation of the perfect supercell, and band edges in the primitive cell, in our DFT code (170 atoms): 19 s on one H200.", "HSE06 electron–phonon couplings with the band edges in our DFT code (170 atoms): 122 s on one H100.", "DD-r²SCAN in our DFT code: both charges' relaxations, the points of both curves, and the searches for lower electronic states (170 atoms): 368 s on one H100.", "DD-r²SCAN relaxation of the perfect supercell, and band edges in the primitive cell, in our DFT code (170 atoms): 17 s on one H200.", "HISS in our DFT code: both charges' relaxations, the points of both curves, and the searches for lower electronic states (170 atoms): 341 s on one H100.", "HISS relaxation of the perfect supercell, and band edges in the primitive cell, in our DFT code (170 atoms): 51 s on one H200.", "r²SCAN in our DFT code: both charges' relaxations, the points of both curves, and the searches for lower electronic states (170 atoms): 1,723 s on 32 vCPUs (AMD EPYC 9755).", "r²SCAN relaxation of the perfect supercell, and band edges in the primitive cell, in our DFT code (170 atoms): 20 s on 32 vCPUs (AMD EPYC)."]}